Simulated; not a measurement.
{"formula": "SrTe", "space_group": "Fm-3m", "property": "self-trapping of a carrier as a small polaron", "of": {"carrier": "electron"}, "method": {"name": "r²SCAN+rVV10 supercell at one k-point, searched from several distortions in PBEsol, with the carrier's self-interaction avoided by taking its energy from an orbital of the distorted, neutral cell and its forces from a run with a twentieth of it", "program": "VASP 6.6.1, with our DFT code for the permittivities", "known_error": "In 34 cases in oxides and halides, of which only three were free holes, it agreed with measurement on whether a carrier traps itself."}, "notes": ["A starting distortion around a single atom was calculated for Sr, and for no other element.", "The values leave out spin–orbit coupling.", "The remaining notes are on the crystal's structure and ground state.", "The gap in r²SCAN+rVV10 is typically 20 to 30% too narrow, by our tests.", "With spin–orbit coupling a gap in r²SCAN+rVV10 is usually too narrow, so it needn't be nearer the real one than the gap without."], "structure": {"cell": {"a": 6.666}, "sites": [["Sr", "4a", 0, 0, 0], ["Te", "4b", 0.5, 0.5, 0.5]], "relaxed_in": "r²SCAN+rVV10", "starting_structure": "a calculated one from the Materials Project"}, "values": {"trapping_energy_eV": 0.0}, "ground_state": {"method": "r²SCAN+rVV10", "program": "our DFT code", "energy_above_hull_meV_per_atom": 0, "magnetic_order": "none"}, "notes_on_the_results": {"notes": ["The supercell has 54 atoms, and its images lie 14.1 Å apart. In that cell, at one mean-value k-point, away from Γ, VASP relaxed one starting distortion with PBEsol, in which it never bound the electron, and then that one with r²SCAN+rVV10. In r²SCAN+rVV10, at that k-point, the undistorted cell's lowest empty orbital is 81% on Sr and 19% on Te, counting only what lies within spheres about the atoms, which would miss much of it if it is s-like.", "No self-trapped electron was found. From the likeliest starting structure it spread too far to count as localised in both functionals, even when the forces that it exerts on the atoms were artificially increased. So the trapping energy is given as 0. A large polaron, wider than the cell, isn't ruled out."]}, "run_times": {"this_property": ["Our DFT code, r²SCAN single point, 2 runs (2 atoms): 5 s (8×8×8 k-mesh) and 6 s (5×5×5 k-mesh) on 4 vCPUs (AMD EPYC).", "Our DFT code, r²SCAN single point with band energies, 3 runs (2 atoms, 5×5×5 k-mesh): from 4 s (bands at 6 k-points) to 6 s (bands at 12 k-points) on 4 vCPUs (AMD EPYC), summing to 16 s.", "Our DFT code, r²SCAN DFPT Γ-point phonons, permittivity and Born charges with their ground state (2 atoms, 6×6×6 k-mesh, further k-points of its own for the field's response): 11 s on 4 vCPUs (AMD EPYC)."]}}